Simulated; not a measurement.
{"title": "A matched pair for the selective deposition of HfO₂: HfCl₄, with SiMe₃(NMe₂) as the inhibitor, on hydroxylated SiGe and on SiO₂", "precursor": "HfCl₄ [hafnium tetrachloride]", "inhibitor": "SiMe₃(NMe₂) [(dimethylamino)trimethylsilane]", "co-reactant": "H₂O [water]", "series": ["Selective deposition: HfCl₄ [hafnium tetrachloride], after SiMe₃(NMe₂) [(dimethylamino)trimethylsilane], on two surfaces. The first is each member in turn, and the second is amorphous SiO₂ with 4.1 OH per nm²"], "method": "Plane-wave PAW DFT, on periodic slabs. Learned potentials quenched any glass and proposed the poses and paths, and r²SCAN+rVV10 refined the lowest, so it gives the structures, bond lengths and charges. The other functionals' energies are single points on those structures, with hybrids only where the slab has a gap. A lower pose or path may exist, and only a few sorts of first reaction were searched. On a layer those were up to three sorts at what is left of the surface, and one attack on the inhibitor.", "known_errors": "Such calculations failed our test of whether they predict a measured selectivity. A kinetic rule, which we fixed beforehand, turned their energies into a call of growth on one surface, on the other, or with no selectivity. It was right for 22 of 50 published cases (44%), where always saying “no selectivity” is right for 25. Of the 25 selective cases it got 6 and had 3 backwards, and it called 9 of the other 25 selective. Where all the functionals agreed it was right for 19 of 38. On 24 further cases it got 11, as does that same guess. This tests the slabs, the energies and that rule together, and says nothing of any one energy's accuracy. The simpler comparisons of rates that are given here weren't tested themselves, and neither they nor the methods' agreement should be read as a forecast of whether or where a film grows. Each surface is one small, ideal patch, which is taken to stay as it is. A rate is that of the most reactive site that was found, however scarce, so a face with few such sites can seem as reactive as one with many. Steps, grain boundaries, dirt, later reactions, the precursor's decomposition in the gas and the growth of nuclei are left out, so a ratio of first steps' rates isn't a film's selectivity. This method's transition states missed our check against measurements: r²SCAN+rVV10 put 18 of 19, mostly of small molecules on silicon and metals, lower against the gas than experiments do, and was off by 0.38 eV on average (76% of their mean size, or 3.7 decades in a rate at 250 °C), and rev-vdW-DF2 by 0.30 eV (59%). A second check judged r²SCAN+rVV10's mean errors by pass marks that we fixed beforehand. Its measurements are mostly of small molecules, and its desorptions mostly of weakly bound ones, near 200 K. The 55 free-energy barriers to desorption from metals were 22% off, mostly too high, which passes, but is no better than guessing one value for all (rev-vdW-DF2 was 30% off, mostly too low, and misses). Without Au and Ag r²SCAN+rVV10's error is 32%, which would miss. The 31 on bare oxides and graphite were 18% off, which passes (rev-vdW-DF2 was 29% off, and misses). The 20 prefactors of desorption were 1.5 decades off, mostly too high, which only just passes, but is no better than guessing one value for all. The 16 free-energy barriers to a first reaction on metals were 26% off, mostly too low, which misses (rev-vdW-DF2 was 26% off, mostly too low, and misses). The 14 free-energy barriers to a layer's decomposition on metals were 51% off, mostly too high, which misses, and is no better than guessing one value for all (rev-vdW-DF2 was 50% off, and misses). The worst was four times too high, in a perfect layer that left its fragments no free site, and 3 more layers gave no value. The 10 chances that a precursor reacts at a collision were 4.2 decades off, too high in 8, which misses, and is no better than guessing one value for all (rev-vdW-DF2 was 4.0 decades off, too high in 8, and misses). About half of those references are our estimates from the dose that saturates a face, whereas the calculation is for its best site. The 12 chances that H₂ or CH₄ reacts at a collision with a metal were 1.6 decades off, too high in 12, which passes (rev-vdW-DF2 was 1.0 decades off, too high in 10, and passes). The 43 full layers' densities were 27% off, which misses. On metals the outcome was right for 42 of 43 molecules that react on heating, and 18 of 27 that leave whole, which misses. Another 5 of its slowest cases hadn't ended. No rate was checked for a precursor of Mo, Ru or Hf, on a native oxide, or for any precursor on a layer. The SiO₂ slab isn't in its lowest form. The values here count from the slab as it was prepared, unless they say otherwise.", "definitions": "Energies are electronic ones, in eV, with no zero-point term. A binding energy, a top and a reaction energy count from the surface and the molecule apart, and are negative where they lie lower. A reaction's top is its highest saddle, or what stands in for one, and its products may lie higher still. Its barrier is that top above the whole molecule's bound state, as it's given. No barrier was searched between that state and the gas or a path's start, so the desorption barrier is taken as the binding's size. A reaction's values are those of the site where its path was followed, and its product may lie lower at another. A table of the fastest reaction's rates takes each method's own fastest at each temperature. But on a layer each reaction's way in from the gas was followed too, and gives the top where it's the harder step. A layer's loss counts from the intact layer, with any co-reactant apart. It's that of one of the better-held molecules, so a weaker one may go sooner, and the last ones later. A method that has no value for it is given r²SCAN+rVV10's in the fates. Those and the uptakes are a freshly dosed layer's, before any co-reactant. A star marks what is bound to the surface, and ·H a molecule or ligand that has taken up a hydrogen.", "rates": {"about": "Rates are by transition-state theory, from each named method's energies on r²SCAN+rVV10's structures, with a value for each temperature. The spread is the range of the methods' logarithms. rev-vdW-DF2 and optB88-vdW are close kin, so their agreement shows little. Gases are ideal, with their translation, rigid rotation, symmetry number and spin. Calculated vibrations are r²SCAN+rVV10's harmonic ones, of the whole molecule and of the surface's light atoms that it engages. A small imaginary one counts as real, and any under 50 cm⁻¹ is raised to that. Vibrations from the clean face are r²SCAN+rVV10's harmonic ones for the same sort of state without the inhibitor, so they leave out any entropy that crowding takes. Estimated vibrations come from a rule of ours, which turns a gas's rigid motions into soft vibrations and is fitted to calculated ones, so their prefactors are only typical ones. On 919 calculated states, most of them outside that fit, it misses the free energy's thermal part by 12% on average (about 13-fold in a rate at 280 °C), and by far more with bulky ligands, so it's shifted to match a like calculated state where there is one. Every site is taken to cover 0.2 nm², to match the calculated one, to ignore its neighbours and to trap each molecule that strikes it while it's empty. Desorption follows from that by detailed balance. “At once” marks a constant over kT/h, about 10¹³ s⁻¹, where this theory fails and no spread is given. A reaction's rate is how fast an unreacted site is converted for good, if that were its only reaction. A product can fall back until its by-product leaves, or until a further step uses it up, which is assumed to take a second. Only the time that a site spends unreacted is counted, so a rate can exceed that step's. A layer's group that leaves as a molecule counts as lost only once it's in the gas. The rate includes the wait for a molecule, so it can't exceed the collisions, and methods that all reach that limit may still differ on the barrier. Tunnelling, other conformers and a weakly bound molecule's free gliding are left out, so the spread isn't the whole error. These are single steps on an ideal face, and not rates of growth.", "celsius": [150, 250, 350], "pressures_Pa": {"precursor": 10, "inhibitor": 100, "co-reactant": 100}}, "surfaces": {"hydroxylated SiGe": {"is": "Si₀.₅Ge₀.₅(100), with OH on each dimer's Si and H on its Ge, on alternate sides of the row", "note": "The alloy is one random arrangement, with each layer half Ge and every dimer Si–Ge, whereas Ge gathers at a real face.", "slab's_band_edges_from_the_vacuum_eV": {"r²SCAN+rVV10": {"highest_filled": -4.72, "lowest_empty": -3.24}, "HSE06-D3(BJ)": {"highest_filled": -4.98, "lowest_empty": -3.09}}}, "SiO₂": {"is": "amorphous SiO₂ with 4.1 OH per nm²", "note": "This is one patch of 1.5 nm² of one glass, whose sites differ from each other and from other patches'. It has strained small rings, and hollows about 5 Å deep.", "slab's_band_edges_from_the_vacuum_eV": {"r²SCAN+rVV10": {"highest_filled": -8.15, "lowest_empty": -1.93}, "HSE06-D3(BJ)": {"highest_filled": -9.09, "lowest_empty": -1.75}}}}, "precursor_on_the_clean_surfaces": {"hydroxylated SiGe": {"cell": "1.22 nm², 84 atoms before the gas, 2×2 k-points and 540 eV", "whole_molecule": {"held_by": "1 bond between its Hf and the face's O and 2 hydrogen bonds between its Cl and the face's H", "shortest_distances_Å": {"its Hf to the face's O": 2.26, "its Cl to the face's H": 2.32}, "binding_energy_eV": {"r²SCAN+rVV10": -1.21, "rev-vdW-DF2": -1.05, "optB88-vdW": -1.22, "HSE06-D3(BJ)": -1.36, "ωB97M-V": -1.35, "spread": "0.31 eV (26%)"}, "vibrations": "calculated", "desorption": {"log10_prefactor_per_second_at_250_C": 17.1, "log10_rate_constant_per_second": {"r²SCAN+rVV10": [4.0, 6.5, 8.2], "rev-vdW-DF2": [5.9, 8.1], "optB88-vdW": [3.9, 6.5, 8.2], "HSE06-D3(BJ)": [2.2, 5.1, 7.0], "ωB97M-V": [2.3, 5.2, 7.1]}}}, "fastest_reaction_by_r²SCAN+rVV10_at_250_C": {"equation": "O–H* + HfCl₄ → O–HfCl₃* + HCl", "sort": "exchange of its Cl with the face's O–H", "lengths_at_its_top_Å": {"O–H, parting": 1.4, "H–Cl, forming": 1.43, "Hf–O, forming": 1.99}, "barrier_eV": {"rev-vdW-DF2": 0.66, "optB88-vdW": 0.69, "HSE06-D3(BJ)": 0.78, "ωB97M-V": 0.92}, "reaction_energy_with_the_by_product_in_the_gas_eV": {"r²SCAN+rVV10": -0.36, "rev-vdW-DF2": -0.36, "optB88-vdW": -0.47, "HSE06-D3(BJ)": -0.53, "ωB97M-V": -0.45, "spread": "0.17 eV (47%)"}, "desorption_barrier_of_the_by_product_eV": {"r²SCAN+rVV10": 0.47, "rev-vdW-DF2": 0.42, "optB88-vdW": 0.48, "HSE06-D3(BJ)": 0.46, "ωB97M-V": 0.44, "spread": "0.06 eV (13%)"}, "vibrations": "calculated", "log10_prefactor_per_second_at_250_C": 12.8}, "log10_rate_of_the_fastest_reaction_per_site_per_second": {"r²SCAN+rVV10": [4.1, 4.0, 3.6], "rev-vdW-DF2": [4.1, 3.6, 3.0], "optB88-vdW": [4.1, 4.1, 3.8], "HSE06-D3(BJ)": [4.1, 4.1, 4.0], "ωB97M-V": [3.4, 3.8, 3.4], "spread": [0.7, 0.5, 1.0]}, "other_reactions": [{"equation": "HfCl₄ → HfCl₃* + Cl*, opening one of the face's Si–Si bonds", "notes_on_the_results": {"doubts": ["At 250 °C its product mostly falls back.", "A path with a saddle 1.66 eV lower was passed over, for its poorer product or its other stages."]}}]}, "SiO₂": {"cell": "1.45 nm², 101 atoms before the gas, 1×1 k-points and 540 eV", "whole_molecule": {"held_by": "2 bonds between its Hf and the face's O and 2 hydrogen bonds between its Cl and the face's H", "shortest_distances_Å": {"its Hf to the face's O": 2.32, "its Cl to the face's H": 2.36}, "its_most_stretched_bond": "Hf–Cl, by 6%", "bader_charge_of_the_bound_molecule_e": -0.04, "binding_energy_eV": {"r²SCAN+rVV10": -1.32, "rev-vdW-DF2": -1.03, "optB88-vdW": -1.28, "HSE06-D3(BJ)": -1.36, "ωB97M-V": -1.44, "spread": "0.41 eV (31%)"}, "vibrations": "calculated", "desorption": {"log10_prefactor_per_second_at_250_C": 17.4, "log10_rate_constant_per_second": {"r²SCAN+rVV10": [3.0, 5.7, 7.6], "rev-vdW-DF2": [6.4, 8.5, 9.9], "optB88-vdW": [3.5, 6.2, 8.0], "HSE06-D3(BJ)": [2.5, 5.4, 7.3], "ωB97M-V": [1.6, 4.6, 6.7], "spread": [4.8, 3.9, 3.2]}}}, "fastest_reaction_by_r²SCAN+rVV10_at_250_C": {"equation": "O–H* + HfCl₄ → O–HfCl₃* + HCl", "sort": "exchange of its Cl with the face's O–H", "lengths_at_its_top_Å": {"O–H, parting": 1.39, "H–Cl, forming": 1.43, "Hf–O, forming": 2.1}, "barrier_eV": {"r²SCAN+rVV10": 0.59, "rev-vdW-DF2": 0.57, "optB88-vdW": 0.59, "HSE06-D3(BJ)": 0.63, "ωB97M-V": 0.72, "spread": "0.15 eV (25%)"}, "reaction_energy_with_the_by_product_in_the_gas_eV": {"r²SCAN+rVV10": -0.56, "rev-vdW-DF2": -0.43, "optB88-vdW": -0.59, "HSE06-D3(BJ)": -0.66, "ωB97M-V": -0.67, "spread": "0.24 eV (43%)"}, "desorption_barrier_of_the_by_product_eV": {"r²SCAN+rVV10": 0.5, "rev-vdW-DF2": 0.4, "optB88-vdW": 0.49, "HSE06-D3(BJ)": 0.43, "ωB97M-V": 0.49, "spread": "0.10 eV (20%)"}, "vibrations": "calculated", "log10_prefactor_per_second_at_250_C": 12.5}, "log10_rate_of_the_fastest_reaction_per_site_per_second": {"r²SCAN+rVV10": [4.2, 4.1, 4.0], "rev-vdW-DF2": [4.1, 3.7, 3.1], "optB88-vdW": [4.2, 4.1, 4.0], "HSE06-D3(BJ)": [4.2, 4.1, 4.0], "ωB97M-V": [4.1, 4.1, 4.0], "spread": [0.1, 0.4, 0.9]}}}, "inhibitor_on_the_clean_surfaces": {"hydroxylated SiGe": {"cell": "1.22 nm², 84 atoms before the gas, 2×2 k-points and 540 eV", "whole_molecule": {"held_by": "1 hydrogen bond between its N and the face's H", "shortest_distances_Å": {"its N to the face's H": 1.64}, "binding_energy_eV": {"r²SCAN+rVV10": -0.86, "rev-vdW-DF2": -0.83, "optB88-vdW": -0.99, "HSE06-D3(BJ)": -0.9, "ωB97M-V": -0.83, "spread": "0.16 eV (19%)"}, "vibrations": "calculated", "desorption": {"log10_prefactor_per_second_at_250_C": 18.0, "log10_rate_constant_per_second": {"r²SCAN+rVV10": [8.9, 10.6, 11.8], "rev-vdW-DF2": [9.2, 10.9, 12.0], "optB88-vdW": [7.3, 9.4, 10.8], "HSE06-D3(BJ)": [8.4, 10.2, 11.5], "ωB97M-V": [9.3, 11.0, 12.1], "spread": [2.0, 1.6, 1.3]}}}, "fastest_reaction_by_r²SCAN+rVV10_at_250_C": {"equation": "O–H* + SiMe₃(NMe₂) → O–SiMe₃* + HNMe₂", "sort": "exchange of its NMe₂ with the face's O–H", "lengths_at_its_top_Å": {"O–H, parting": 1.69, "H–N, forming": 1.04, "Si–O, forming": 2.31}, "barrier_eV": {"r²SCAN+rVV10": 0.49, "rev-vdW-DF2": 0.48, "optB88-vdW": 0.46, "HSE06-D3(BJ)": 0.53, "ωB97M-V": 0.46, "spread": "0.07 eV (14%)"}, "top_eV": {"r²SCAN+rVV10": -0.38, "rev-vdW-DF2": -0.35, "optB88-vdW": -0.53, "HSE06-D3(BJ)": -0.37, "ωB97M-V": -0.37, "spread": "0.18 eV (47%)"}, "reaction_energy_with_the_by_product_in_the_gas_eV": {"r²SCAN+rVV10": -1.01, "rev-vdW-DF2": -0.94, "optB88-vdW": -1.05, "HSE06-D3(BJ)": -1.1, "ωB97M-V": -1.04, "spread": "0.16 eV (16%)"}, "desorption_barrier_of_the_by_product_eV": {"r²SCAN+rVV10": 0.32, "rev-vdW-DF2": 0.3, "optB88-vdW": 0.4, "HSE06-D3(BJ)": 0.35, "ωB97M-V": 0.34, "spread": "0.10 eV (31%)"}, "vibrations": "calculated", "log10_prefactor_per_second_at_250_C": 11.7}, "log10_rate_of_the_fastest_reaction_per_site_per_second": {"r²SCAN+rVV10": [1.6, 1.1, 0.7], "rev-vdW-DF2": [1.3, 0.8, 0.5], "optB88-vdW": [3.4, 2.5, 1.9], "HSE06-D3(BJ)": [1.6, 1.0, 0.7], "ωB97M-V": [1.6, 1.0, 0.7], "spread": [2.1, 1.7, 1.4]}, "other_reactions": [{"equation": "Ge–H* + SiMe₃(NMe₂) → Ge–SiMe₃* + HNMe₂", "r²SCAN+rVV10": {"top_eV": 0.32, "reaction_energy_with_the_by_product_in_the_gas_eV": -0.05}}]}, "SiO₂": {"cell": "1.45 nm², 101 atoms before the gas, 1×1 k-points and 540 eV", "whole_molecule": {"held_by": "1 hydrogen bond between its N and the face's H", "shortest_distances_Å": {"its N to the face's H": 1.61}, "its_most_stretched_bond": "Si–N, by 3%", "bader_charge_of_the_bound_molecule_e": 0.12, "binding_energy_eV": {"r²SCAN+rVV10": -1.08, "rev-vdW-DF2": -1.06, "optB88-vdW": -1.3, "HSE06-D3(BJ)": -1.18, "ωB97M-V": -1.06, "spread": "0.24 eV (22%)"}, "vibrations": "calculated", "desorption": {"log10_prefactor_per_second_at_250_C": 18.4, "log10_rate_constant_per_second": {"r²SCAN+rVV10": [6.5, 8.8, 10.3], "rev-vdW-DF2": [9.0, 10.5], "optB88-vdW": [4.0, 6.7, 8.6], "HSE06-D3(BJ)": [5.4, 9.6], "ωB97M-V": [6.9, 9.1, 10.6]}}}, "fastest_reaction_by_r²SCAN+rVV10_at_250_C": {"equation": "O–H* + SiMe₃(NMe₂) → O–SiMe₃* + HNMe₂", "doubts": ["Some of these results are doubtful; see the notes after them."], "sort": "exchange of its NMe₂ with the face's O–H", "lengths_at_its_top_Å": {"O–H, parting": 2.16, "H–N, forming": 1.02, "Si–O, forming": 1.93}, "barrier_eV": {"r²SCAN+rVV10": 0.45, "rev-vdW-DF2": 0.48, "optB88-vdW": 0.43, "HSE06-D3(BJ)": 0.54, "ωB97M-V": 0.38, "spread": "0.16 eV (36%)"}, "top_eV": {"r²SCAN+rVV10": -0.64, "rev-vdW-DF2": -0.59, "optB88-vdW": -0.87, "HSE06-D3(BJ)": -0.64, "ωB97M-V": -0.68, "spread": "0.28 eV (44%)"}, "reaction_energy_with_the_by_product_in_the_gas_eV": {"r²SCAN+rVV10": -0.99, "rev-vdW-DF2": -0.92, "optB88-vdW": -1.02, "HSE06-D3(BJ)": -1.01, "ωB97M-V": -1.0, "spread": "0.10 eV (10%)"}, "desorption_barrier_of_the_by_product_eV": {"r²SCAN+rVV10": 0.51, "rev-vdW-DF2": 0.47, "optB88-vdW": 0.66, "HSE06-D3(BJ)": 0.54, "ωB97M-V": 0.54, "spread": "0.19 eV (37%)"}, "vibrations": "calculated", "log10_prefactor_per_second_at_250_C": 12.1, "notes_on_the_results": {"doubts": ["An approximate top stands in for its transition state, so its rate is rough.", "Its top is a saddle that a separate search of ours found, and wasn't converged again here."]}}, "log10_rate_of_the_fastest_reaction_per_site_per_second": {"r²SCAN+rVV10": [4.4, 3.3, 2.6], "rev-vdW-DF2": [3.8, 2.8, 2.2], "optB88-vdW": [5.2, 5.1, 4.4], "HSE06-D3(BJ)": [4.1, 3.3, 2.6], "ωB97M-V": [4.8, 3.7, 2.9], "spread": [1.4, 2.3, 2.2]}}}, "inhibitor_layers": {"hydroxylated SiGe": {"form": "a layer of SiC₃H₉ from SiMe₃(NMe₂), held by Si–O bonds, in place of some of the face's H (SiMe₃(NMe₂) + H* → SiC₃H₉* + C₂H₇N)", "molecules_in_the_cell": 4, "molecules_per_nm2": 3.3, "height_Å": 3.6, "bonds_to_the_face": {"Si–O": {"for_each_molecule": 1.0, "mean_Å": 1.66}}, "share_of_the_face_hidden_from_above": 0.88, "widest_opening_from_above_Å": 1.4, "widest_opening_with_one_missing_Å": 4.2, "energy_of_adding_the_first_eV": {"r²SCAN+rVV10": -1.09, "rev-vdW-DF2": -0.98, "optB88-vdW": -1.1, "HSE06-D3(BJ)": -1.16, "ωB97M-V": -1.12, "spread": "0.18 eV (17%)"}}, "SiO₂": {"form": "a layer of SiC₃H₉ from SiMe₃(NMe₂), held by Si–O bonds, in place of some of the face's H (SiMe₃(NMe₂) + H* → SiC₃H₉* + C₂H₇N)", "molecules_in_the_cell": 4, "molecules_per_nm2": 2.8, "height_Å": 3.1, "bonds_to_the_face": {"Si–O": {"for_each_molecule": 1.0, "mean_Å": 1.67}}, "share_of_the_face_hidden_from_above": 0.79, "widest_opening_from_above_Å": 3.2, "widest_opening_with_one_missing_Å": 5.1, "face's_protons_left_in_the_cell": {"O–H": 2}, "energy_of_adding_the_first_eV": {"r²SCAN+rVV10": -1.06, "rev-vdW-DF2": -0.97, "optB88-vdW": -1.11, "HSE06-D3(BJ)": -1.12, "ωB97M-V": -1.06, "spread": "0.15 eV (14%)"}, "loss_by_heat": {"equation": "C₃H₉OSi* + H* → C₃H₁₀OSi", "doubts": ["Some of these results are doubtful; see the notes after them."], "top_eV": {"r²SCAN+rVV10": 1.49, "rev-vdW-DF2": 1.39, "optB88-vdW": 1.46, "HSE06-D3(BJ)": 1.59, "ωB97M-V": 1.52, "spread": "0.20 eV (13%)"}, "reaction_energy_with_the_by_product_in_the_gas_eV": {"r²SCAN+rVV10": 2.16, "rev-vdW-DF2": 1.95, "optB88-vdW": 2.21, "HSE06-D3(BJ)": 2.31, "ωB97M-V": 2.17, "spread": "0.36 eV (17%)"}, "vibrations": "calculated and estimated", "log10_rate_per_molecule_per_second": {"r²SCAN+rVV10": [-5.6, -1.4, 1.1], "rev-vdW-DF2": [-3.7, -0.4, 1.9], "optB88-vdW": [-6.0, -1.5, 1.2], "HSE06-D3(BJ)": [-7.2, -2.5, 0.2], "ωB97M-V": [-5.7, -1.7, 0.8], "spread": [3.5, 2.1, 1.7]}, "notes_on_the_results": {"doubts": ["Its top has no imaginary vibration among the atoms that were moved, so it's very flat, or needs more of the face to move.", "A path with a saddle 0.28 eV lower was passed over, for its poorer product or its other stages.", "The step C₃H₉OSi* + H* → C₃H₁₀OSi uses up a cell's 2 remaining acidic H, so by itself it can take at most 2 of its 4 molecules, and only thins the layer.", "The layer is crowded, in that its weakest molecule gains 0.4 eV less than a lone one in r²SCAN+rVV10. Any one molecule's loss can relieve that, so a fast loss may only thin the layer."]}}, "loss_by_H₂O": {"equation": "C₃H₉Si* + H₂O → C₃H₁₀OSi + H*", "doubts": ["Some of these results are doubtful; see the notes after them."], "top_eV": {"rev-vdW-DF2": 1.15, "ωB97M-V": 1.22}, "reaction_energy_with_the_by_product_in_the_gas_eV": {"rev-vdW-DF2": 0.29, "optB88-vdW": 0.51, "HSE06-D3(BJ)": 0.46, "ωB97M-V": 0.45}, "vibrations": "calculated", "log10_rate_per_molecule_per_second": {"rev-vdW-DF2": [-12.5, -9.8], "HSE06-D3(BJ)": [-14.0, -11.0, -9.0], "ωB97M-V": [-13.4, -10.5, -8.6]}, "notes_on_the_results": {"doubts": ["The layer is crowded, in that its weakest molecule gains 0.4 eV less than a lone one in r²SCAN+rVV10. Any one molecule's loss can relieve that, so a fast loss may only thin the layer."]}}}}, "precursor_on_a_full_layer": {"hydroxylated SiGe": {"cell": "1.22 nm², with 132 atoms in the slab and its layer, 2×2 k-points and a cutoff of 540 eV", "not_searched": ["The layer leaves no site for exchange of its Cl with the face's O–H.", "The clean face's reaction HfCl₄ → HfCl₃* + Cl*, opening one of the face's Si–Si bonds wasn't searched here."], "whole_molecule": {"held_by": "no bond or hydrogen bond, going by distances", "shortest_distances_Å": {"its Hf to an inhibitor's H": 3.31}, "height_of_its_Hf_above_the_undisturbed_layer's_highest_heavy_atom_Å": 2.9, "binding_energy_eV": {"r²SCAN+rVV10": -0.36, "rev-vdW-DF2": -0.3, "optB88-vdW": -0.47, "HSE06-D3(BJ)": -0.43, "ωB97M-V": -0.41, "spread": "0.17 eV (47%)"}, "vibrations": "estimated", "desorption": {"log10_rate_constant_per_second": {"r²SCAN+rVV10": ["at once", "at once", "at once"], "rev-vdW-DF2": ["at once", "at once", "at once"], "optB88-vdW": [12.2, 13.0, "at once"], "HSE06-D3(BJ)": [12.7, "at once", "at once"], "ωB97M-V": [12.9, "at once", "at once"]}}}, "fastest_reaction_by_r²SCAN+rVV10_at_250_C": {"equation": "O–[C₃H₉Si]* + HfCl₄ → O–HfCl₃* + [C₃H₉Si]Cl, where the inhibitor's group is in square brackets", "doubts": ["Its way in between the inhibitors wasn't followed all the way from the gas, and may have a higher point."], "sort": "an attack across the Si–O bond that anchors the inhibitor", "lengths_at_its_top_Å": {"Si–O, parting": 2.27, "Si–Cl, forming": 2.56, "Hf–O, forming": 2.17}, "desorption_barrier_of_the_by_product_eV": "The products lie under 0.1 eV higher apart than where the path ended, which may be a strained state.", "vibrations": "estimated", "log10_prefactor_per_second_at_250_C": 12.2}}, "SiO₂": {"note": "These take the layer as given, though r²SCAN+rVV10 doesn't show it to stay at 350 °C.", "cell": "1.45 nm², with 149 atoms in the slab and its layer, 1×1 k-points and a cutoff of 540 eV", "whole_molecule": {"held_by": "no bond or hydrogen bond, going by distances", "shortest_distances_Å": {"its Hf to an inhibitor's C": 2.93}, "height_of_its_Hf_above_the_undisturbed_layer's_highest_heavy_atom_Å": 0.3, "bader_charge_of_the_bound_molecule_e": -0.02, "binding_energy_eV": {"r²SCAN+rVV10": -0.53, "rev-vdW-DF2": -0.39, "optB88-vdW": -0.66, "HSE06-D3(BJ)": -0.67, "ωB97M-V": -0.62, "spread": "0.28 eV (53%)"}, "vibrations": "estimated", "desorption": {"log10_prefactor_per_second_at_250_C": 16.5, "log10_rate_constant_per_second": {"r²SCAN+rVV10": [11.5, 12.5, 13.1], "rev-vdW-DF2": ["at once", "at once", "at once"], "optB88-vdW": [10.0, 11.3, 12.1], "HSE06-D3(BJ)": [9.8, 11.1, 12.0], "ωB97M-V": [10.4, 11.6, 12.4]}}}, "fastest_reaction_by_r²SCAN+rVV10_at_250_C": {"equation": "O–H* + HfCl₄ → O–HfCl₃* + HCl", "doubts": ["Some of these results are doubtful; see the notes after them."], "sort": "exchange of its Cl with the face's O–H", "lengths_at_its_top_Å": {"O–H, parting": 1.55, "H–Cl, forming": 1.36, "Hf–O, forming": 2.05}, "vibrations": "calculated and from the clean face and estimated", "log10_prefactor_per_second_at_250_C": 11.6, "notes_on_the_results": {"doubts": ["Its product is a lower form that another search met, perhaps at another place, and no path to that form was searched."]}}, "other_reactions": [{"equation": "O–[C₃H₉Si]* + HfCl₄ → O–HfCl₃* + [C₃H₉Si]Cl, where the inhibitor's group is in square brackets", "doubts": ["Some of these results are doubtful; see the notes after them."], "notes_on_the_results": {"doubts": ["Its saddle wasn't followed down to the reactants and the products.", "Its product is a lower form that another search met, perhaps at another place, and no path to that form was searched."]}}]}}, "precursor_on_a_layer_with_one_molecule_missing": {"hydroxylated SiGe": {"cell": "1.22 nm², with 120 atoms in the slab and its layer, 2×2 k-points and a cutoff of 540 eV", "not_searched": ["The clean face's reaction HfCl₄ → HfCl₃* + Cl*, opening one of the face's Si–Si bonds wasn't searched here."], "whole_molecule": {"held_by": "bonding of its Hf to the face's O", "shortest_distances_Å": {"its Hf to the face's O": 2.26}, "height_of_its_Hf_above_the_undisturbed_layer's_highest_heavy_atom_Å": -0.8, "binding_energy_eV": {"r²SCAN+rVV10": -1.1, "rev-vdW-DF2": -0.88, "optB88-vdW": -1.14, "ωB97M-V": -1.34}, "vibrations": "estimated", "desorption": {"log10_prefactor_per_second_at_250_C": 17.9, "log10_rate_constant_per_second": {"r²SCAN+rVV10": [4.8, 7.3, 9.0], "rev-vdW-DF2": [7.4, 9.4, 10.8], "optB88-vdW": [4.3, 6.9, 8.7], "HSE06-D3(BJ)": [2.8, 5.7, 7.7], "ωB97M-V": [2.0, 5.0, 7.1], "spread": [5.4, 4.4, 3.7]}}}, "fastest_reaction_by_r²SCAN+rVV10_at_250_C": {"equation": "O–H* + HfCl₄ → O–HfCl₃* + HCl", "sort": "exchange of its Cl with the face's O–H", "lengths_at_its_top_Å": {"O–H, parting": 1.49, "H–Cl, forming": 1.39, "Hf–O, forming": 2.0}, "barrier_eV": {"r²SCAN+rVV10": 0.83, "rev-vdW-DF2": 0.73, "HSE06-D3(BJ)": 0.87, "ωB97M-V": 0.97}, "top_eV": {"r²SCAN+rVV10": -0.28, "rev-vdW-DF2": -0.15, "optB88-vdW": -0.41, "HSE06-D3(BJ)": -0.4, "ωB97M-V": -0.36, "spread": "0.26 eV (93%)"}, "desorption_barrier_of_the_by_product_eV": {"r²SCAN+rVV10": 0.25, "rev-vdW-DF2": 0.16, "optB88-vdW": 0.25, "HSE06-D3(BJ)": 0.21, "ωB97M-V": 0.26, "spread": "0.10 eV (40%)"}, "vibrations": "calculated and from the clean face and estimated", "log10_prefactor_per_second_at_250_C": 13.1}, "log10_rate_of_the_fastest_reaction_per_site_per_second": {"r²SCAN+rVV10": [2.6, 2.0, 1.6], "rev-vdW-DF2": [1.2, 0.8, 0.5], "optB88-vdW": [3.8, 3.2, 2.6], "HSE06-D3(BJ)": [2.8, 3.1, 2.5], "ωB97M-V": [1.6, 2.8, 2.3], "spread": [2.6, 2.4, 2.1]}, "other_reactions": [{"equation": "O–[C₃H₉Si]* + HfCl₄ → O–HfCl₃* + [C₃H₉Si]Cl, where the inhibitor's group is in square brackets", "r²SCAN+rVV10": {"top_eV": 1.18}}]}, "SiO₂": {"note": "These take the layer as given, though r²SCAN+rVV10 doesn't show it to stay at 350 °C.", "cell": "1.45 nm², with 137 atoms in the slab and its layer, 1×1 k-points and a cutoff of 540 eV", "whole_molecule": {"held_by": "bonding of its Hf to the face's O", "shortest_distances_Å": {"its Hf to the face's O": 2.35}, "height_of_its_Hf_above_the_undisturbed_layer's_highest_heavy_atom_Å": -0.4, "bader_charge_of_the_bound_molecule_e": -0.06, "binding_energy_eV": {"r²SCAN+rVV10": -0.91, "rev-vdW-DF2": -0.67, "optB88-vdW": -0.95, "HSE06-D3(BJ)": -0.96, "ωB97M-V": -1.04, "spread": "0.37 eV (41%)"}, "vibrations": "estimated", "desorption": {"log10_prefactor_per_second_at_250_C": 17.4, "log10_rate_constant_per_second": {"r²SCAN+rVV10": [6.4, 8.5, 9.9], "rev-vdW-DF2": [9.2, 10.8, 11.9], "optB88-vdW": [5.9, 8.1, 9.6], "HSE06-D3(BJ)": [5.8, 8.0], "ωB97M-V": [4.8, 7.2, 8.8]}}}, "fastest_reaction_by_r²SCAN+rVV10_at_250_C": {"equation": "O–H* + HfCl₄ → O–HfCl₃* + HCl", "sort": "exchange of its Cl with the face's O–H", "lengths_at_its_top_Å": {"O–H, parting": 1.37, "H–Cl, forming": 1.45, "Hf–O, forming": 2.12}, "barrier_eV": {"r²SCAN+rVV10": 0.69, "rev-vdW-DF2": 0.6, "optB88-vdW": 0.62, "HSE06-D3(BJ)": 0.71, "ωB97M-V": 0.82, "spread": "0.22 eV (32%)"}, "top_eV": {"r²SCAN+rVV10": -0.22, "rev-vdW-DF2": -0.07, "optB88-vdW": -0.33, "HSE06-D3(BJ)": -0.25, "ωB97M-V": -0.23, "spread": "0.26 eV (118%)"}, "desorption_barrier_of_the_by_product_eV": {"r²SCAN+rVV10": 0.49, "rev-vdW-DF2": 0.39, "optB88-vdW": 0.46, "HSE06-D3(BJ)": 0.42, "ωB97M-V": 0.45, "spread": "0.10 eV (20%)"}, "vibrations": "calculated and from the clean face and estimated", "log10_prefactor_per_second_at_250_C": 13.1}, "log10_rate_of_the_fastest_reaction_per_site_per_second": {"r²SCAN+rVV10": [2.7, 2.1, 1.7], "rev-vdW-DF2": [1.0, 0.7, 0.6], "optB88-vdW": [3.8, 3.1, 2.6], "HSE06-D3(BJ)": [3.1, 2.5, 2.0], "ωB97M-V": [2.8, 2.2, 1.8], "spread": [2.8, 2.4, 2.0]}, "other_reactions": [{"equation": "O–[C₃H₉Si]* + HfCl₄ → O–HfCl₃* + [C₃H₉Si]Cl, where the inhibitor's group is in square brackets", "r²SCAN+rVV10": {"top_eV": 0.65}}]}}, "comparison": {"about": "These are calculated steps on ideal slabs, and no forecast of whether or where a film grows, even where the methods agree. A rule that we built on such steps called 22 of 50 published cases of selective deposition rightly (44%), where always saying “no selectivity” gets 25. What follows comes from the same states as the rates above. The precursor's uptake is how often an empty site gains it for at least a second. Where the bound molecule stays that long, every collision is assumed to count, less any that a calculated saddle before that state turns back. Otherwise it's the collisions times the chance of its likeliest reaction that leaves its central atom there. It has a range where a product can fall back or carry that atom off, or where the whole molecule, if it ignored its neighbours, would fill most sites but leaves within a second, as the further step that uses that state up takes a second or no time. Where r²SCAN+rVV10 has a by-product leave within that second, its calculated exit is the further step, and gives no range. By our own criterion the inhibitor stays where a lone molecule takes the layer's form within 100 s at 100 Pa, and then can't return to the gas within a second. A form that loses an H to a metal, or an acidic one to a bare metallic nitride's N or a metal's adsorbed O (whose hop to the metal is assumed), stays instead unless it's over 0.2 eV uphill in free energy, with that H adsorbed or gone as H₂ at 0.1 Pa, and always where we lack the H's energy. The layer is then taken to be complete, unless heat removes one of its molecules, or takes one over the top of a scission on a metal (other than a β hydrogen's), within a second, which may only thin it, and the precursor then has no rate. Nor has it where a form that wouldn't last crosses such a top, or loses one of two fragments other than H, sooner than it returns to the gas. Otherwise, where no form stays the surface is taken to be clean, though a few molecules may still break there, and where only another form does, whose layer wasn't calculated, the precursor has no rate. A layer is full by our own cut-off on what a further molecule gains, and a missing molecule's site is as it was before the inhibitor came. Further bonds, cross-links and reactions of a molecule's leftover ligands are left out, and only a few sorts of loss were searched. A form that has given off a by-product is assumed not to return, though on a hydroxylated oxide it might, by taking a neighbouring OH's proton.", "the_inhibitor's_fate": {"hydroxylated SiGe": {"note": "These leave out its decomposition, which has no calculated rate.", "r²SCAN+rVV10": ["stays", "stays", "stays"], "rev-vdW-DF2": ["stays", "stays", "stays"], "optB88-vdW": ["stays", "stays", "stays"], "HSE06-D3(BJ)": ["stays", "stays", "stays"], "ωB97M-V": ["stays", "stays", "stays"]}, "SiO₂": {"r²SCAN+rVV10": ["stays", "stays", "is thinned by heat"], "rev-vdW-DF2": ["stays", "stays", "is thinned by heat"], "optB88-vdW": ["stays", "stays", "is thinned by heat"], "HSE06-D3(BJ)": ["stays", "stays", "is thinned by heat"], "ωB97M-V": ["stays", "stays", "is thinned by heat"]}}, "log10_of_the_precursor's_uptake_on_hydroxylated SiGe_over_that_on_SiO₂": {"without the inhibitor": {"r²SCAN+rVV10": [0.0, -0.1, -0.5], "rev-vdW-DF2": [0.0, -0.1, 0.0], "optB88-vdW": [0.0, 0.0, -0.2], "HSE06-D3(BJ)": [0.0, 0.0, -0.1], "ωB97M-V": [0.0, -0.2, -0.6], "spread": [0.0, 0.2, 0.6]}}, "at_250_C": {"the inhibitor": "By r²SCAN+rVV10, on hydroxylated SiGe the inhibitor stays, and on SiO₂ it stays. On hydroxylated SiGe no rate is given for the layer's loss by heat or H₂O. On SiO₂ the inhibitor's own barrier is rough, as its top is no saddle. On SiO₂ heat removes a better-held molecule of the layer in very roughly 10^1 s (C₃H₉OSi* + H* → C₃H₁₀OSi, +2.2 eV), but that uses up the acidic H, and so only thins it. What that leaves can differ from the calculated gap. On SiO₂ one more molecule would still lower the free energy, by about 0.5 eV. On SiO₂ our full layer is denser than most measured trimethylsilyl layers on silica, so a real one may block far less.", "without the inhibitor": "By r²SCAN+rVV10, on hydroxylated SiGe the precursor is taken up by reacting (O–H* + HfCl₄ → O–HfCl₃* + HCl), at about 10^4 s⁻¹. On SiO₂ the precursor is taken up by reacting (O–H* + HfCl₄ → O–HfCl₃* + HCl), at about 10^4 s⁻¹. Its calculated uptake is within tenfold on the two by all 5 methods. It's over 1 s⁻¹ on both by all 5 methods."}}, "run_times": {"about": "Measured hours of all the calculations that this pair draws on, most of which other records share. A card is a GPU.", "programs": ["dft", "dft", "PET-MAD-S 1.6.0", "dft-python", "simple-dftd3 1.7"], "r²SCAN+rVV10": {"core_hours": 572.62}, "rev-vdW-DF2": {"core_hours": 46.89}, "optB88-vdW": {"core_hours": 41.35}, "HSE06-D3(BJ)": {"core_hours": 191.29, "card_hours": 0.2}, "ωB97M-V": {"core_hours": 745.57, "card_hours": 0.39}, "searches, and other runs": {"core_hours": 449.01, "card_hours": 0.39}}}